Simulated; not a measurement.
{"reaction": "Sn(acac)2 + H2O → Sn(OH)(acac) + Hacac", "what": "Exchange of acac in bis(acetylacetonato)tin with H2O, in the gas", "ligands": {"acac": "acetylacetonato", "OH": "hydroxo"}, "about": "Each species is calculated as one uncharged molecule in vacuum, in its lowest form found, whatever its form in a real solid, liquid or vapour. Molecules are chosen to fill series, and some have never been made.", "series": ["Exchange of acac in M(acac)2 with H2O, in the gas", "Exchange of X in SnX2 with H2O, in the gas"], "method": {"program": "The DFT code, in Gaussian basis sets, with all electrons and scalar relativity (X2C).", "structures": "Shapes, conformers and spins were searched with the learned potential OrbMol-v2. The lowest few of each spin were then relaxed in PBE0-D3(BJ), which also gave the harmonic vibrations. That used x2c-TZVPPall on C and H, and the energies' basis on other atoms.", "energies": "Single points on those structures, each with a search for lower electronic states, in x2c-TZVPPall (quadruple zeta from K on) with added diffuse functions, and with no counterpoise correction. Open shells are unrestricted, and so is a singlet where that lowers it. Each species has the spin that is lowest in ωB97M-V, which is the main method. ωB97M(2) is a double hybrid.", "CCSD(T)": "On restricted Hartree–Fock orbitals, in x2c-TZVPPall, plus MP2's change on going to x2c-QZVPPall with added diffuse functions. Hf to Hg instead have cc-pwCVTZ-PP and cc-pwCVQZ-PP, with core potentials. The valence is correlated, with any shells just under it, and the rest is frozen. It isn't extrapolated to a complete basis.", "thermal_terms": "An ideal gas at 1 bar, of rigid rotors with PBE0-D3(BJ)'s unscaled harmonic vibrations. The entropy of modes under about 100 cm⁻¹ is damped by Grimme's formula. Only one conformer counts, so entropies and free energies of floppy molecules are rough. All the methods share these terms, and the spin–orbit shift.", "charges_and_bond_orders": "Intrinsic charges and spin populations come from the DFT code's own form of intrinsic atomic orbitals, and bond orders are Wiberg–Mayer indices in similar orbitals.", "spin_orbit_coupling": "Its shift is that of self-consistent two-component PBE0, in a triple-zeta basis with spin–orbit core potentials on heavy atoms. A light degenerate radical has its first-order lowering instead, and a free F, Cl or Br atom has its hydride's shift plus that lowering (an atom's from the DFT code's built-in PBE atom)."}, "check_against_measurements": "This reaction counts as unchecked, as the check had too few cases like it. On 30 measured exchange enthalpies (nearly all the mean, per ligand, of replacing all of a centre's halides, methyls or hydrides with HF or water), ωB97M-V is off by a mean of 5 kJ/mol (11%), and passes the marks that were set beforehand.", "check_of_the_search": "Of 139 random reactions that were searched again, with 2.5 times the effort and other random starts, 0 of 263 species and 2 of 32 saddles came out over 4 kJ/mol lower. The largest fall in a barrier was 41 kJ/mol (13%). The reaction enthalpies moved by a mean of 0.1 kJ/mol (0.04%). That leaves out 1 whose repeat hadn't ended.", "products_less_reactants": {"enthalpy_at_298_K_kJ_per_mol": {"ωB97M-V": 42.7, "PBE0-D3(BJ)": 33.7, "r²SCAN-D4": 37.0, "ωB97M(2)": 42.5, "CCSD(T)": 44.9}, "agreement": "The 5 values agree on its sign. They span 11 kJ/mol, or 26% of ωB97M-V's.", "its_parts_kJ_per_mol": {"ωB97M-V electronic energy": 42.8, "spin–orbit shift": -0.2, "PBE0-D3(BJ) zero-point energy": 4.9, "heating to 298 K": -4.7}, "PBE0-D3(BJ)_entropy_at_298_K_J_per_mol_K": 52, "ωB97M-V_Gibbs_energy_at_1_bar_kJ_per_mol": {"298 K": 27, "500 K": 16, "700 K": 4}, "D3(BJ)_dispersion's_part_of_PBE0's_value_kJ_per_mol": 14.7}, "barrier": {"path": "One step, in the reactant's spin, in which one molecule of the co-reactant binds to the centre, and passes a hydrogen to the leaving ligand's donor atom. No other mechanism was searched, and one may be faster. Any complex of the two reactants isn't calculated here. Where a Lewis acid meets a base such as NH3 or H2O, the barrier from their complex can be higher by 100 kJ/mol or more.", "search": "It's the lowest found in 24 tries with the learned potential OrbMol-v2, refined in PBE0-D3(BJ). Only the potential's own saddle, which lies close by, was followed downhill to both sides.", "check_against_measurements": "This kind of step is unchecked, as the check had no such case. A check on 9 measured activation energies (of β-hydride elimination from alkyls of B, Al and Ga, and of the decay of SiH4, Si2H6 and GeH4) missed its marks, as only 5 gave a saddle in PBE0. With ωB97M-V added for such saddles, 9 of the same cases give one, and ωB97M-V is off by a mean of 10 kJ/mol (6.3%), and most on Si2H6, whose saddle lies under its products. Its changes between like molecules are 83% off, and too few are clear for a verdict.", "from_the_separate_reactants_to_the_saddle_without_tunnelling": {"enthalpy_at_298_K_kJ_per_mol": {"ωB97M-V": 64.0, "PBE0-D3(BJ)": 57.9, "r²SCAN-D4": 58.3, "ωB97M(2)": 66.3, "CCSD(T)": 66.2}, "agreement": "The 5 values agree on its sign. They span 8 kJ/mol, or 13% of ωB97M-V's.", "its_parts_kJ_per_mol": {"ωB97M-V electronic energy": 62.6, "spin–orbit shift": -0.1, "PBE0-D3(BJ) zero-point energy": 6.6, "heating to 298 K": -5.0}, "PBE0-D3(BJ)_entropy_at_298_K_J_per_mol_K": -143, "ωB97M-V_Gibbs_energy_at_1_bar_kJ_per_mol": {"298 K": 107, "500 K": 137, "700 K": 168}, "D3(BJ)_dispersion's_part_of_PBE0's_value_kJ_per_mol": -3.5}, "saddle_in_PBE0-D3(BJ)": {"imaginary_wavenumber_cm⁻¹": 76, "breaking": [{"bond": "O–H", "length_Å": 1.564, "order": 0.18}, {"bond": "Sn–O", "length_Å": 4.077, "order": 0.0}], "forming": [{"bond": "O–H", "length_Å": 1.016, "order": 0.63}, {"bond": "Sn–O", "length_Å": 2.078, "order": 0.63}], "moving_hydrogen's_intrinsic_charge_e": 0.39, "centre's_intrinsic_charge_e": 1.01, "atoms_Å": "Sn 0.000 0.000 0.000; C 4.528 -4.339 0.580; C 3.825 -3.062 0.261; O 2.634 -3.010 0.790; C 4.425 -2.103 -0.503; C 3.805 -0.910 -1.006; C 4.702 0.042 -1.762; O 2.608 -0.651 -0.903; H 3.923 -5.178 0.231; H 4.626 -4.444 1.663; H 5.511 -4.389 0.119; H 5.453 -2.283 -0.789; H 4.252 1.033 -1.774; H 4.802 -0.307 -2.794; H 5.702 0.086 -1.332; C 2.244 3.734 0.759; C 1.631 2.650 -0.069; O 0.910 1.827 0.585; C 1.884 2.605 -1.436; C 1.342 1.668 -2.326; C 1.746 1.716 -3.768; O 0.519 0.764 -2.018; H 2.822 4.438 0.163; H 2.889 3.279 1.514; H 1.455 4.268 1.293; H 2.542 3.359 -1.842; H 2.336 2.597 -4.011; H 2.332 0.819 -3.984; H 0.855 1.678 -4.396; O 1.258 -0.954 1.351; H 2.177 -2.102 0.818; H 0.734 -1.348 2.054"}}, "rates": {"method": "Transition-state theory for this one path, with no tunnelling or recrossing, for a free precursor molecule in 100 Pa of the co-reactant. It's capped where the step or its reverse would outrun the collisions of hard spheres 5 Å across. Where the two bind by over about 90 kJ/mol, most of the precursor can be held as their complex, and reacts more slowly than this. It's the forward rate alone, in the high-pressure limit, so a small molecule at a reactor's pressure can be far slower, and a surface far faster. The rates aren't checked against measurements, and an error of 10 kJ/mol changes one 8-fold at 300 °C. The methods share their entropies, whose error can be tenfold too, and isn't in the spread.", "200 °C": {"log10_of_the_rate_per_s": {"ωB97M-V": -4.7, "PBE0-D3(BJ)": -4.0, "r²SCAN-D4": -4.1, "ωB97M(2)": -5.0, "CCSD(T)": -5.0}, "spread_across_methods_in_powers_of_ten": 0.9, "in_ωB97M-V": {"set_by": "the saddle", "ΔH_kJ_per_mol": 64, "log10_of_the_prefactor_of_exp(−ΔH/RT)_per_s": 2.3}}, "300 °C": {"log10_of_the_rate_per_s": {"ωB97M-V": -3.5, "PBE0-D3(BJ)": -2.9, "r²SCAN-D4": -2.9, "ωB97M(2)": -3.7, "CCSD(T)": -3.7}, "spread_across_methods_in_powers_of_ten": 0.8, "in_ωB97M-V": {"set_by": "the saddle", "ΔH_kJ_per_mol": 64, "log10_of_the_prefactor_of_exp(−ΔH/RT)_per_s": 2.3}}, "400 °C": {"log10_of_the_rate_per_s": {"ωB97M-V": -2.6, "PBE0-D3(BJ)": -2.1, "r²SCAN-D4": -2.1, "ωB97M(2)": -2.8, "CCSD(T)": -2.7}, "spread_across_methods_in_powers_of_ten": 0.6, "in_ωB97M-V": {"set_by": "the saddle", "ΔH_kJ_per_mol": 64, "log10_of_the_prefactor_of_exp(−ΔH/RT)_per_s": 2.4}}}, "species": [{"species": "Sn(acac)2", "name": "bis(acetylacetonato)tin", "formula": "C10H14O4Sn", "spin": "singlet", "spins_tried": ["singlet", "triplet"], "starts_relaxed": {"by the learned potential": 38, "by DFT, until clearly higher": 4}, "in_PBE0-D3(BJ)": {"bonds_to_the_centre": [{"ligand": "acac", "count": 2, "binds": "by 2 of its 2 possible donor atoms", "distances_Å": {"Sn–O": [2.145, 2.272]}, "sum_of_those_bonds'_orders": 0.82, "ligand's_intrinsic_charge_e": -0.49}], "angles_degrees": {"O–Sn–O": [78, 79, 90, 147]}, "centre's_charge_e": {"intrinsic": 0.99, "Bader": 1.46}, "dipole_moment_D": 3.69, "highest_filled_level_eV": -6.71, "orbital_gap_eV": 5.43, "zero_point_energy_kJ_per_mol": 589.9, "entropy_at_298_K_J_per_mol_K": 572, "strongest_harmonic_infrared_bands_[cm⁻¹,km/mol]": [[1446, 286], [1500, 118], [1574, 797], [1644, 568], [1669, 558]], "atoms_Å": "Sn 0.000 0.000 0.000; C 2.046 -3.456 -2.074; C 1.921 -2.133 -1.377; O 0.903 -1.979 -0.655; C 2.931 -1.173 -1.555; C 2.976 0.056 -0.909; C 4.178 0.935 -1.076; O 2.071 0.538 -0.152; H 1.219 -3.555 -2.781; H 1.939 -4.258 -1.342; H 2.990 -3.566 -2.605; H 3.770 -1.436 -2.183; H 3.860 1.882 -1.518; H 4.944 0.481 -1.700; H 4.594 1.162 -0.092; C 0.595 4.344 -1.098; C 0.315 2.885 -1.308; O -0.102 2.249 -0.307; C 0.514 2.332 -2.585; C 0.219 1.019 -2.932; C 0.346 0.587 -4.361; O -0.169 0.103 -2.136; H 0.860 4.860 -2.019; H 1.414 4.439 -0.381; H -0.280 4.816 -0.649; H 0.852 2.991 -3.371; H 0.647 1.400 -5.018; H 1.079 -0.221 -4.419; H -0.610 0.180 -4.697"}}, {"species": "H2O", "name": "water", "formula": "H2O", "smiles": "O", "spin": "singlet"}, {"species": "Sn(OH)(acac)", "name": "(acetylacetonato)(hydroxo)tin", "formula": "C5H8O3Sn", "spin": "singlet", "spins_tried": ["singlet", "triplet"], "starts_relaxed": {"by the learned potential": 38, "by DFT, until clearly higher": 3}, "in_PBE0-D3(BJ)": {"bonds_to_the_centre": [{"ligand": "OH", "count": 1, "distances_Å": {"Sn–O": 1.99}, "bond_order": 0.8, "relaxed_force_constant_N_per_m": 275, "ligand's_intrinsic_charge_e": -0.53}, {"ligand": "acac", "count": 1, "binds": "by 2 of its 2 possible donor atoms", "distances_Å": {"Sn–O": [2.168, 2.168]}, "sum_of_those_bonds'_orders": 0.89, "ligand's_intrinsic_charge_e": -0.46}], "angles_degrees": {"O–Sn–O": [82, 93]}, "centre's_charge_e": {"intrinsic": 0.98, "Bader": 1.4}, "dipole_moment_D": 4.09, "highest_filled_level_eV": -7.0, "orbital_gap_eV": 5.3, "zero_point_energy_kJ_per_mol": 328.7, "entropy_at_298_K_J_per_mol_K": 445, "strongest_harmonic_infrared_bands_[cm⁻¹,km/mol]": [[577, 121], [1434, 251], [1473, 74], [1579, 464], [1646, 606]], "atoms_Å": "Sn 0.000 0.000 0.000; O 0.119 1.786 0.868; H 0.359 1.796 1.796; C -1.461 -1.550 3.907; C -0.472 -1.208 2.836; O -0.977 -0.899 1.714; C 0.894 -1.263 3.127; C 1.929 -1.061 2.209; C 3.346 -1.254 2.652; O 1.783 -0.730 0.993; H -2.082 -2.381 3.564; H -0.985 -1.816 4.848; H -2.126 -0.698 4.060; H 1.173 -1.543 4.132; H 3.895 -0.324 2.497; H 3.422 -1.553 3.695; H 3.815 -2.011 2.020"}}, {"species": "Hacac", "name": "acetylacetone (enol)", "formula": "C5H8O2", "smiles": "CC(=O)/C=C(/C)O", "spin": "singlet"}], "run_times": ["search over shapes, conformers and spins, with the learned potential OrbMol-v2, 4 runs (3 to 29 atoms): 13 to 235 s each on 4 vCPUs (AMD EPYC).", "PBE0-D3(BJ) relaxations and vibrations, in the DFT code (29 atoms): 495 s on 16 vCPUs (AMD EPYC).", "single points in four functionals, with PBE0's charges and bond orders, in the DFT code, 2 runs (29 to 32 atoms): 102 to 262 s each on 16 vCPUs (AMD EPYC).", "PBE0-D3(BJ) relaxations and vibrations, in the DFT code, 2 runs (3 to 15 atoms): 7 to 47 s each on 4 vCPUs (AMD EPYC).", "single points in four functionals, with PBE0's charges and bond orders, in the DFT code, 2 runs (3 to 15 atoms): 13 to 66 s each on 4 vCPUs (AMD EPYC).", "PBE0-D3(BJ) relaxations and vibrations, in the DFT code (17 atoms): 323 s on 8 vCPUs (AMD EPYC).", "single points in four functionals, with PBE0's charges and bond orders, in the DFT code (17 atoms): 153 s on 8 vCPUs (AMD EPYC).", "PBE0 single points without and with spin–orbit coupling, in the DFT code, 2 runs (29 to 32 atoms): 12 to 36 s each on 16 vCPUs (AMD EPYC).", "CCSD(T) in a triple-zeta basis, and MP2 in a quadruple-zeta one, in the DFT code (29 atoms): 57 s on one H100.", "PBE0 single points without and with spin–orbit coupling, in the DFT code, 2 runs (3 to 15 atoms): 3 to 7 s each on 4 vCPUs (AMD EPYC).", "CCSD(T) in a triple-zeta basis, and MP2 in a quadruple-zeta one, in the DFT code (3 atoms): 3 s on 4 vCPUs (AMD EPYC).", "PBE0 single points without and with spin–orbit coupling, in the DFT code (17 atoms): 20 s on 8 vCPUs (AMD EPYC).", "CCSD(T) in a triple-zeta basis, and MP2 in a quadruple-zeta one, in the DFT code, 2 runs (15 to 17 atoms): 54 to 445 s each on 16 vCPUs (AMD EPYC).", "search for the saddle point, with the learned potential OrbMol-v2 (32 atoms): 1,408 s on 4 vCPUs (AMD EPYC).", "PBE0-D3(BJ) saddle search and vibrations, in the DFT code (32 atoms): 398 s on 16 vCPUs (AMD EPYC).", "CCSD(T) in a triple-zeta basis, and MP2 in a quadruple-zeta one, in the DFT code (32 atoms): 69 s on one H200."]}